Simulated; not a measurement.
{"formula": "ScMgNi2", "space_group": "Fm-3m", "property": "relaxed structure and formation energy", "method": {"name": "r²SCAN", "program": "dft", "known_error": "On alloys and other crystals with few anions or none in our tests, it missed measured formation enthalpies by 0.05 eV per atom and volumes by 1.5% on average. Its competing phases and elements may have used any of our builds. Put on one zero, their energies agreed within 0.13 meV per atom in nine of ten, but about one magnetic run in fifty ended in another state."}, "notes": ["A learned potential took the relaxation's first steps, and DFT finished it. No distortion of lower symmetry was looked for, except any that an order of spins or orbitals brings, so the crystal may be unstable against one.", "The hull is built from a list of measured and predicted phases of these elements, in the same method. Most of those were relaxed by a learned potential and then loosely by DFT, which in a few left the potential's cell as it was.", "In our tests the cohesive energies of 22 transition metals missed by 0.4 eV per atom on average, and a compound carries its elements' errors in proportion.", "The states at the Fermi level are averaged over about 0.1 eV.", "The formation energy is relative to hcp Sc (ferromagnetic in r²SCAN, unlike the real metal; the moments lower that metal by about 40 meV per Sc atom), hcp Mg and ferromagnetic fcc Ni.", "Our list of phases has no other structure of this formula, so none was compared."], "structure": {"cell": {"a": 6.166}, "sites": [["Sc", "4a", 0, 0, 0], ["Mg", "4b", 0.5, 0.5, 0.5], ["Ni", "8c", 0.25, 0.25, 0.25]], "relaxed_in": "r²SCAN", "before_relaxation": {"source": "a calculated one from the Alexandria database", "space_group": "Fm-3m", "cell": {"a": 6.219}, "sites": [["Sc", "4a", 0, 0, 0], ["Mg", "4b", 0.5, 0.5, 0.5], ["Ni", "8c", 0.25, 0.25, 0.25]]}}, "values": {"formation_energy_eV_per_atom": -0.3, "energy_above_hull_meV_per_atom": 65, "cohesive_energy_eV_per_atom": 4.06, "band_gap_eV": 0.0, "states_at_fermi_level_per_eV_per_atom": 0.71, "unenhanced_sommerfeld_coefficient_mJ_per_K2_per_mol_of_atoms": 1.67, "density_g_per_cm3": 5.29, "volume_Å3_per_atom": 14.65, "magnetic_order": "none", "dimensions_of_bonding": 3, "is_polar": false, "nearest_neighbours_Å": {"Mg–Ni": 2.67, "Sc–Ni": 2.67}, "neighbours": {"Sc": "8 Ni at 2.67 Å and 6 Mg at 3.08 Å", "Mg": "8 Ni at 2.67 Å and 6 Sc at 3.08 Å", "Ni": "4 Sc at 2.67 Å, 4 Mg at 2.67 Å and 6 Ni at 3.08 Å"}, "lowest_mixture_of_other_formulas": [{"formula": "ScNi2", "space_group": "Fd-3m", "share_of_atoms": 0.75, "formation_energy_eV_per_atom": -0.488, "structure_is_from": "the Materials Project"}, {"formula": "Mg", "share_of_atoms": 0.25}], "energy_above_that_mixture_meV_per_atom": 65}, "notes_on_the_results": {"notes": ["The relaxed crystal is itself among the listed phases, one built by analogy.", "No lower state came from starting with parallel or opposed spins. The first, coarse run had moments, which died in the relaxation."]}, "run_times": {"relaxation_and_ground_state": ["The learned potential PET-OMat, first guess at the structure, which DFT may not use (4 atoms): 6 s on 4 vCPUs (AMD EPYC).", "r²SCAN single point, 10 runs: from 4 s (4 atoms, 6×6×6 k-mesh, spin-polarised) to 13 s (8 atoms, 256 k-points, spin-polarised, light settings) on 4 vCPUs (AMD EPYC), summing to 74 s.", "r²SCAN relaxation, 3 runs (4 atoms): from 10 s (9×9×9 k-mesh, spin-polarised, 4 steps) to 13 s (9×9×9 k-mesh, spin-polarised, 5 steps) on 4 vCPUs (AMD EPYC), summing to 34 s.", "r²SCAN single point with band energies (4 atoms, 9×9×9 k-mesh, bands at 132 k-points): 7 s on 4 vCPUs (AMD EPYC).", "Together these used 8.1 vCPU-minutes."]}}